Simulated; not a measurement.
{"material": "amorphous Ge₆Te₇₇S₁₇", "family": "selector and phase-change alloys", "design": {"base": "Te", "second": "Ge", "second_percent": 6, "third": "S", "third_percent": 17, "fourth": null, "fourth_percent": 0}, "nominal_atomic_percent": {"Ge": 6.0, "S": 17.0, "Te": 77.0}, "method": "One cell of this glass, which learned potentials quenched from the melt and DFT then relaxed. One cell's values scatter about the glass's. The melts were cooled under a load, which was chosen to bring six trial glasses near their measured densities. So fast a quench leaves more disorder than a real glass has, and the composition may really crystallise or unmix. VASP then calculated the cells in r²SCAN+rVV10 at one k-point, without spin. A cell counts as relaxed if no force is over 0.15 eV/Å. A learned potential proposes how the ions follow a strain or a field, and directions in which it slides are pinned. That can leave one cell's modulus a fifth too high. The moduli are Voigt's averages, an upper bound. Neighbours are counted within 0.4 Å of the sum of their covalent radii but not across four-membered rings, and their means are over the atoms. The mean bond length averages each kind of bond's median. The formation energy is from the elements' crystals and molecules, whose runs had their own cutoff and k-meshes, with no correction. The electrons' responses are plain r²SCAN's. The spectrum is of independent electrons on a finer mesh, with the empty bands raised by HSE06's shift. Tauc's line is fitted where α is 100,000 to 400,000 per cm. The index is at 1550 nm, from that spectrum alone. The index leaves out the defects' absorption, below the Tauc gap or under 0.25 eV in r²SCAN. A nearly gapless cell's index can be a fifth from the others'.", "check_against_measurements": {"summary": "Against measurements on chalcogenide films and glasses, this method's mean error, and its root-mean-square error in a change, were: density 3% low and 4% (32 cases, and 1 with no value); Young's modulus 14% low and 20% (32 cases); index 7% high and 11% (18 cases); dielectric constant κ 4% high and 24% (8 cases, and 2 with no value); Tauc gap 22% low and 29% (27 cases). Over amorphous materials of all sorts, they were 1% high and 2% for 50 bond lengths, and 1% high and 13% for 53 coordination numbers. Between like materials the Tauc gap did no better than predicting no change. There were too few cases to judge dielectric constant κ. No formation energy or thermal conductivity was compared.", "properties": {"density": {"bar": "met", "least_change_taken_as_resolved": "10%"}, "Young's modulus": {"bar": "missed, with an error in a change of 20%, against a bar of 13% and 44% for predicting no change", "least_change_taken_as_resolved": "22%"}, "refractive index": {"bar": "missed, with an error in a change of 11%, against a bar of 3.5% and 22% for predicting no change", "least_change_taken_as_resolved": "13%"}, "mean bond length": {"bar": "missed, with an error in a change of 2.7% among films, against a bar of 2% and 22% for predicting no change", "least_change_taken_as_resolved": "4%"}, "mean coordination number": {"bar": "missed, with an error in a change of 13% (15% among films), against a bar of 10% and 69% for predicting no change", "least_change_taken_as_resolved": "17%"}}, "failed": {"Tauc gap, between like materials": "an error in a change of 29%, against a bar of 9% and 24% for predicting no change"}}, "atoms_in_the_cell": {"Ge": 6, "S": 17, "Te": 77}, "density_g_per_cm3": 5.175, "youngs_modulus_gpa": 18.51, "mean_coordination": 2.32, "mean_bond_length_angstrom": 2.679, "formation_energy_ev_per_atom": 0.065, "bulk_modulus_gpa": 15.109, "shear_modulus_gpa": 7.142, "failures": [], "structure_from_the_learned_potential": {"cubic_cell_side_angstrom": 14.939, "positions_angstrom": {"Ge": [[10.945, 7.839, 9.497], [4.009, 7.153, 6.646], [8.307, 11.155, 6.47], [4.667, 7.338, 3.09], [8.134, 9.85, 9.094], [5.333, 10.054, 4.775]], "S": [[6.195, 9.215, 9.89], [6.49, 8.374, 3.886], [5.291, 5.974, 1.438], [8.362, 12.014, 8.534], [3.836, 6.035, 4.695], [12.455, 7.417, 0.219], [6.549, 11.845, 5.291], [1.971, 6.888, 7.481], [12.451, 14.48, 10.997], [6.398, 8.614, 13.702], [7.708, 1.898, 8.948], [8.444, 13.671, 2.465], [4.292, 9.394, 6.632], [10.133, 11.78, 5.334], [8.264, 8.992, 7.015], [9.729, 9.374, 10.607], [4.016, 10.957, 3.265]], "Te": [[5.999, 0.585, 5.156], [5.732, 12.571, 14.504], [10.858, 5.616, 0.398], [9.592, 14.105, 4.961], [3.075, 6.453, 12.947], [8.897, 2.499, 11.384], [10.546, 2.099, 13.712], [8.11, 11.246, 1.383], [0.289, 9.749, 13.408], [3.892, 2.145, 2.685], [0.341, 5.718, 4.736], [0.444, 12.854, 5.965], [4.942, 14.874, 11.115], [2.422, 0.657, 7.841], [11.95, 8.912, 13.297], [8.844, 5.292, 4.674], [13.307, 13.333, 4.152], [8.646, 8.978, 14.548], [5.696, 3.752, 6.392], [10.874, 0.228, 7.392], [12.982, 7.278, 11.039], [6.276, 14.894, 2.413], [13.709, 5.843, 8.406], [1.996, 14.085, 13.847], [5.136, 1.701, 8.241], [8.294, 14.639, 11.238], [11.393, 12.235, 11.323], [12.389, 11.423, 8.222], [14.281, 12.765, 1.528], [14.382, 9.902, 1.789], [2.98, 10.142, 12.8], [3.156, 12.132, 0.482], [5.594, 3.33, 11.75], [11.099, 13.003, 13.992], [2.868, 2.763, 0.142], [8.558, 14.264, 13.94], [10.499, 8.694, 3.649], [2.195, 0.889, 10.742], [14.665, 12.69, 13.251], [9.08, 2.33, 7.042], [1.103, 12.67, 9.69], [2.391, 6.674, 9.999], [4.822, 12.479, 9.828], [6.07, 10.817, 11.878], [8.442, 3.18, 0.769], [0.234, 3.392, 1.131], [0.948, 10.123, 5.854], [5.847, 2.024, 14.14], [2.704, 9.454, 10.078], [5.9, 5.993, 7.999], [10.208, 2.748, 3.072], [13.874, 0.922, 0.415], [6.374, 6.222, 12.682], [2.689, 8.877, 2.381], [2.713, 3.721, 11.839], [10.813, 10.649, 1.689], [12.399, 2.68, 5.686], [0.946, 6.432, 1.827], [12.956, 4.638, 3.673], [9.572, 5.715, 8.94], [13.811, 14.282, 9.031], [2.112, 14.827, 3.079], [11.968, 8.791, 7.285], [11.939, 4.372, 12.64], [9.006, 5.742, 11.875], [13.677, 9.367, 4.442], [14.659, 10.266, 9.5], [11.065, 5.783, 6.329], [8.951, 6.91, 2.145], [6.298, 4.111, 2.636], [0.487, 6.722, 13.894], [13.733, 3.16, 9.073], [14.321, 3.125, 11.777], [1.461, 3.35, 5.836], [3.519, 14.131, 5.361], [14.823, 1.343, 4.773], [11.574, 0.455, 1.944]]}}, "structure_relaxed_by_dft": {"cubic_cell_side_angstrom": 15.136, "positions_angstrom": {"Ge": [[11.021, 8.068, 9.716], [4.091, 7.294, 6.733], [8.272, 11.279, 6.439], [4.475, 7.344, 3.115], [8.227, 10.157, 9.167], [5.273, 10.151, 4.66]], "S": [[6.371, 9.543, 10.223], [6.351, 8.383, 3.794], [4.918, 5.927, 1.449], [8.249, 12.284, 8.457], [3.759, 6.082, 4.851], [12.658, 7.606, 0.105], [6.626, 11.894, 5.076], [2.171, 6.945, 7.785], [12.664, 14.671, 10.726], [6.287, 8.558, 14.185], [7.8, 1.598, 9.032], [8.577, 13.919, 2.322], [4.279, 9.547, 6.593], [10.175, 11.837, 5.376], [8.228, 9.157, 7.148], [9.889, 9.786, 10.654], [3.944, 11.03, 3.168]], "Te": [[6.181, 0.635, 5.386], [5.683, 13.581, 14.587], [11.061, 5.7, 0.333], [9.783, 14.19, 5.018], [3.193, 6.668, 13.278], [9.083, 2.296, 11.192], [10.641, 2.073, 13.88], [8.077, 11.526, 1.376], [0.38, 10.122, 13.588], [4.16, 2.332, 3.025], [0.487, 5.748, 4.955], [0.883, 12.657, 6.177], [4.861, 0.14, 11.091], [2.549, 0.564, 7.957], [12.034, 9.21, 13.542], [9.393, 4.858, 4.668], [13.173, 13.787, 3.697], [8.479, 9.053, 14.926], [5.953, 3.93, 6.453], [10.891, 0.324, 7.357], [13.03, 7.716, 11.384], [6.403, 15.067, 2.57], [14.077, 5.669, 8.709], [1.999, 14.366, 13.54], [5.235, 1.758, 8.566], [8.358, 14.72, 11.433], [11.517, 12.466, 11.152], [12.387, 11.406, 7.983], [0.122, 12.576, 2.398], [14.187, 10.084, 1.865], [3.047, 10.241, 12.912], [3.235, 12.999, 0.541], [5.77, 3.135, 12.404], [11.495, 13.1, 13.83], [2.943, 2.633, 0.499], [8.949, 14.436, 14.079], [10.377, 8.84, 3.513], [2.111, 1.037, 10.821], [14.997, 12.821, 12.725], [8.556, 3.128, 6.97], [0.898, 12.772, 9.155], [2.704, 6.768, 10.261], [4.574, 12.769, 9.92], [6.197, 11.425, 11.767], [8.8, 3.339, 0.643], [0.282, 3.256, 0.989], [0.988, 9.977, 5.695], [6.155, 1.447, 14.699], [2.672, 9.612, 10.268], [6.144, 6.296, 7.955], [10.421, 2.596, 3.287], [14.484, 0.632, 0.24], [6.558, 6.207, 13.235], [2.512, 8.859, 2.381], [3.067, 3.898, 12.313], [10.797, 10.839, 1.606], [12.213, 2.139, 5.642], [0.825, 6.412, 1.787], [12.976, 5.269, 4.527], [9.367, 6.045, 9.649], [13.635, 14.435, 8.568], [2.247, 0.071, 3.434], [11.961, 8.667, 7.339], [12.146, 4.288, 12.825], [9.171, 6.093, 12.439], [13.718, 9.362, 4.566], [14.614, 10.414, 9.388], [11.83, 5.416, 7.132], [9.01, 6.979, 1.959], [6.344, 4.344, 2.583], [0.584, 6.877, 14.145], [14.278, 2.942, 9.38], [14.538, 3.035, 12.113], [1.323, 3.3, 6.196], [3.821, 14.228, 5.574], [15.132, 1.271, 4.841], [12.111, 0.221, 1.603]]}}, "run_times": ["melt and quench on a learned NEP in LAMMPS, and an anneal on PET-MAD-S 1.6, 6 runs (100 atoms): 640 to 711 s each on 4 vCPUs (Intel Xeon).", "r²SCAN+rVV10 relaxation in VASP, 6 runs (100 atoms): 978 to 3,726 s each on 16 vCPUs (AMD EPYC, Intel Xeon).", "r²SCAN response to a field in VASP, with no result, 3 runs: 71 to 133 s each on 16 vCPUs (AMD EPYC, Intel Xeon).", "r²SCAN+rVV10 elastic constants in VASP, with no result: 313 s on 16 vCPUs (Intel Xeon).", "HSE06 levels in VASP, 4 runs (100 atoms): 212 to 279 s each on 16 vCPUs (AMD EPYC, Intel Xeon).", "r²SCAN optical spectrum in VASP, 4 runs (100 atoms): 581 to 889 s each on 16 vCPUs (AMD EPYC, Intel Xeon).", "r²SCAN+rVV10 elastic constants in VASP, 5 runs (100 atoms): 1,468 to 3,321 s each on 16 vCPUs (AMD EPYC, Intel Xeon).", "r²SCAN response to a field in VASP (100 atoms): 9,027 s on 16 vCPUs (AMD EPYC)."]}